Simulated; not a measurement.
{"formula": "SrAu4Ga4", "space_group": "P4_2/nmc", "property": "plasma frequency and Fermi velocity", "method": {"name": "r²SCAN", "program": "The DFT code and BoltzTraP2 26.3.1", "known_error": "In our tests on 28 metals, its plasma frequencies missed the measured ones by 13% in the median and were mostly too high, most of all in the magnets Fe and FeSn, at 1.7 and 2.6 times the measured."}, "notes": ["BoltzTraP2 interpolated the bands from 2520 irreducible k-points. The sums over the Fermi surface are at 300 K, without spin–orbit coupling. The plasma frequency is Drude's, unscreened. All electrons are taken to have one mean free path λ, which isn't calculated. Correlations that make electrons heavier are left out."], "values": {"plasma_frequency_eV": 4.93, "rms_fermi_velocity_1e5_m_per_s": 7.28, "resistivity_times_mean_free_path_1e-16_ohm_m2": 15.6, "lowest_plasma_frequency_eV": 4.08, "highest_plasma_frequency_eV": 5.3, "resistivity_times_mean_free_path_along_best_axis_1e-16_ohm_m2": 13.5, "resistivity_times_mean_free_path_along_worst_axis_1e-16_ohm_m2": 22.9}, "structure": {"origin_choice": 2, "cell": {"a": 6.438, "c": 8.779}, "sites": [["Sr", "2a", 0.75, 0.25, 0.75], ["Au", "8g", 0.25, 0.0346, 0.5699], ["Ga", "8g", 0.25, 0.0203, 0.8656]], "relaxed_in": "r²SCAN", "starting_structure": "a calculated one from the Alexandria database"}, "ground_state": {"method": "r²SCAN", "program": "dft", "energy_above_hull_meV_per_atom": 30, "magnetic_order": "none"}, "notes_on_the_results": {"notes": ["The plasma frequency is 5.30 eV in the ab plane and 4.08 along c, with a root mean square of 4.93. On their own k-mesh, these sums have 0.35 states per eV and atom at the Fermi level.", "The resistivity times λ is 13.5 × 10⁻¹⁶ Ω m² in the ab plane and 22.9 along c, with a harmonic mean of 15.6."]}, "run_times": {"this_property": ["r²SCAN single point with band energies, 15 runs (18 atoms, 150 k-points): from 14 s (bands at 30 k-points) to 84 s (bands at 630 k-points) on 16 vCPUs, summing to 11 min.", "BoltzTraP2, band interpolation and Boltzmann transport, 6 runs (18 atoms, 8 bands): from 5 s (30 irreducible k-points) to 41 s (2,520 irreducible k-points) on 4 vCPUs (Intel Xeon), summing to 75 s.", "Together these used 3.0 vCPU-hours."]}}